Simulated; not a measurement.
{"formula": "BaPd2Zn2", "space_group": "I4/mmm", "property": "orbital make-up of the electronic states", "method": {"name": "r²SCAN, with Löwdin's projections of the states", "program": "our DFT code", "known_error": "In our tests on 61 crystals, our DFT code and VASP agreed within 0.05 eV on a centre and 1 point on a share nine times in ten, but another choice of orbitals often changes a share by 10 to 60% of itself, and typically moves a centre by 0.1 eV, or by 0.3 for an early metal's d and 0.7 for a metal's p."}, "notes": ["Our DFT code projects the states on free atoms' orbitals, made orthogonal by Löwdin's method, and our own script averages over energy, so counts and shares are approximate.", "A shell's centre is the mean energy of the middle 80% of its filled states, over all its element's atoms, and its marks are the means around their 10% and 90% points. Its count includes its share of the bonds, so a formally empty shell has one too.", "In our tests against measurement (in arXiv:1505.05245 and arXiv:2007.11150), r²SCAN put the d states of Zn and Cd 1.6 to 3.2 eV too high.", "Energies are from the Fermi level, and states are counted down to −12 eV, or −17 for Ba 5p and Zn 3d. A shell may have gaps between its marks, so its centre is a mean and needn't be a level. Weight in a distant band can pull a mark far out, and the centre too.", "Densities of states are of both spins, and are converged to about 5%, except beside narrow peaks and in dips. Those at the Fermi level are averaged over about 0.1 eV, so beside a steep edge they take in its tail.", "The empty d shell of Ba is projected on for the shares, and not for the counts.", "The d shell of Ba is wide enough to take in part of the neighbours' states, so its weight at the Fermi level can be too high.", "These states are calculated without spin–orbit coupling, which would split Ba 5p."], "caution": "Some of these results are doubtful; see the notes after them.", "values": {"filled_shells": {"Ba 5p": {"electrons_per_atom": 6.0, "centre_eV": -13.7, "lower_mark_eV": -13.9, "upper_mark_eV": -13.2}, "Pd 4d": {"electrons_per_atom": 9.6, "centre_eV": -2.98, "lower_mark_eV": -4.4, "upper_mark_eV": -2.1}, "Zn 3d": {"electrons_per_atom": 10.0, "centre_eV": -7.35, "lower_mark_eV": -7.5, "upper_mark_eV": -7.1}}, "states_at_the_fermi_level_per_eV_per_atom": 0.33, "mean_states_per_eV_per_atom_in_ranges_from_the_fermi_level": {"−1.5 to 0 eV": 0.3, "−0.3 to 0 eV": 0.26, "0 to 0.3 eV": 0.43, "0 to 1.5 eV": 0.59}, "shares_at_the_fermi_level_percent": {"Ba 5d": 30, "Pd 4d": 24, "Zn 3d": 1, "the rest": 45}, "states_at_the_fermi_level_per_eV_per_atom_of_its_element": {"Ba 5d": 0.5, "Pd 4d": 0.2, "Zn 3d": 0.005}}, "structure": {"cell": {"a": 4.505, "c": 10.295}, "sites": [["Ba", "2a", 0, 0, 0], ["Pd", "4d", 0, 0.5, 0.25], ["Zn", "4e", 0, 0, 0.368]], "relaxed_in": "r²SCAN", "starting_structure": "a calculated one from the Alexandria database"}, "ground_state": {"method": "r²SCAN", "program": "our DFT code", "energy_above_hull_meV_per_atom": 49, "magnetic_order": "none"}, "notes_on_the_results": {"notes": ["Within 1.5 eV of the Fermi level the density of states, per eV and atom and averaged over about 0.1 eV, is highest (0.76) at +1.45 eV. Within 1.5 eV of the Fermi level it is lowest (0.22) at −1.25 eV.", "The rest of the states lies in shells that aren't named, such as most elements' outer s, or in no orbital, as between the atoms. At the Fermi level it is so large that the named shells are a poor description. Most metals' empty p shells aren't projected on, so their neighbours' counts and shares take in part of that weight.", "The remaining notes are on the crystal's structure and ground state.", "Another structure of this formula, one from Alexandria in space group Fddd, lies 14 meV per atom below the crystal."]}, "run_times": {"this_property": ["Our DFT code, r²SCAN single point with density of states, 2 runs (5 atoms, 9×9×9 k-mesh, 16×16×16 k-mesh for the density of states): 36 to 44 s each on 4 vCPUs (Intel Xeon).", "Of these, the runs added for the analysis of the shells (methods run: r²SCAN) used 2.4 vCPU-minutes.", "Of these, the runs added for the analysis of the Fermi level (methods run: r²SCAN) used 2.9 vCPU-minutes.", "A calculation may also rest on runs that weren't added for it."]}}